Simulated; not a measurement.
{"formula": "CaScCr2O8", "space_group": "I-4m2", "property": "magnetocrystalline anisotropy and orbital moments", "method": {"name": "r²SCAN with spin–orbit coupling, by second variation with a local stand-in for r²SCAN's exchange–correlation kernel in the spins' response", "program": "dft", "known_error": "On 20 ferromagnetic metals in our tests, given their measured structures and orders, it had the measured easy direction for 15 and the anisotropy constant within a factor of two for 10, but another order can reverse its sign."}, "notes": ["These values belong to the calculated collinear order, which may well not be the real one, and another order would have others.", "The finest k-mesh has 2,048 points, with 90 empty bands and a smearing of 0.1 eV.", "An element's sites are numbered as they come in the structure.", "The remaining notes are on the crystal's structure and ground state.", "r²SCAN+U can choose the wrong magnetic order, or give one to a crystal that really has none."], "caution": "The crystal's structure or ground state is in some doubt; see the notes after the results.", "values": {"anisotropy_constant_MJ_per_m3": null}, "structure": {"cell": {"a": 6.96, "c": 6.132}, "sites": [["Ca", "2a", 0, 0, 0], ["Sc", "2c", 0, 0.5, 0.25], ["Cr", "2b", 0, 0, 0.5], ["Cr", "2d", 0, 0.5, 0.75], ["O", "8i", 0.1971, 0, 0.6639], ["O", "8i", 0.3197, 0, 0.0796]], "relaxed_in": "r²SCAN+U (U = 1 eV on Cr)", "starting_structure": "a calculated one from the Alexandria database"}, "ground_state": {"method": "r²SCAN+U", "program": "dft", "energy_above_hull_meV_per_atom": 75, "magnetic_order": "ferromagnetic", "kind_of_order_is_decided_in_this_method": false}, "notes_on_the_results": {"notes": ["None of the figures below is given as a value, since it is an oxide or a halide that comes out as a metal, which is often false and then spoils the anisotropy.", "Spin–orbit coupling is added to the collinear state by second variation. In r²SCAN the spin moments within atomic spheres are Cr1 0.70, Cr2 0.11 μB. This calculation leaves out the U, so its moments and gap differ from the ground state's. The net spin moment gives μ₀M = 0.08 T.", "The easy axis comes out as c. Spins at right angles to it, along a, cost 0.0239 meV per magnetic atom more, so K = 0.0258 MJ/m³, to within about 0.0026 from the k-points and their smearing.", "Orbital moments within atomic spheres, in second variation, with the spins along c and then along a, and positive where parallel to the atom's spin: Cr1 −0.005 and −0.018 μB.", "The remaining notes are on the crystal's structure and ground state.", "The magnetic order is undecided, since the lowest states are too close to rank with confidence.", "The Cr ions lie on a symmetry axis and, by a rough count from the net moment, may have their d level partly filled. Uniform strains that split it led to no clearly lower state, but no run started from a Jahn–Teller distortion that alternates from ion to ion. So r²SCAN+U could have missed a gap that needs such a distortion, or an order of the orbitals or charges.", "The ground state's Fermi level lies about 0.2 eV above a gap of about 1.7 eV, with 1 electron between them for every 12 atoms.", "The crystal comes out as a metal with its U, which suits insulators: a U favours moments, and an order of charges or orbitals that would open a gap can be missed."]}, "run_times": {"this_property": ["r²SCAN single point with force-theorem magnetic anisotropy (12 atoms, 256 k-points, spin-polarised): 2.1 min on 4 vCPUs (AMD EPYC).", "r²SCAN single point with force-theorem magnetic anisotropy (12 atoms, 256 k-points, 2,048-point k-mesh for the non-self-consistent bands, spin-polarised): 84 s on 16 vCPUs (AMD EPYC).", "pymatgen, Ewald sums of magnetic dipoles: 2 s on 4 vCPUs (AMD EPYC).", "Together these used 31 vCPU-minutes."]}}